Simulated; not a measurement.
{"formula": "Mg2Pd3Al", "space_group": "Cmmm", "property": "relaxed structure and formation energy", "method": {"name": "r²SCAN", "program": "dft", "known_error": "On alloys and other crystals with few anions or none in our tests, it missed measured formation enthalpies by 0.05 eV per atom and volumes by 1.5% on average. Its competing phases and elements may have used any of our builds. Put on one zero, their energies agreed within 0.13 meV per atom in nine of ten, but about one magnetic run in fifty ended in another state."}, "notes": ["A learned potential took the relaxation's first steps, and DFT finished it. No distortion of lower symmetry was looked for, except any that an order of spins or orbitals brings, so the crystal may be unstable against one.", "The hull is built from a list of measured and predicted phases of these elements, in the same method. Most of those were relaxed by a learned potential and then loosely by DFT, which in a few left the potential's cell as it was.", "In our tests the cohesive energies of 22 transition metals missed by 0.4 eV per atom on average, and a compound carries its elements' errors in proportion.", "The states at the Fermi level are averaged over about 0.1 eV.", "A label such as Mg1 counts that element's sites, in the structure's order.", "The formation energy is relative to hcp Mg, fcc Pd (ferromagnetic in r²SCAN, unlike the real metal; the moments lower that metal by about 10 meV per Pd atom) and fcc Al.", "Our list of phases has no other structure of this formula, so none was compared."], "structure": {"cell": {"a": 4.352, "b": 13.065, "c": 6.412}, "sites": [["Mg", "2a", 0, 0, 0], ["Mg", "2d", 0, 0, 0.5], ["Mg", "4i", 0, 0.3338, 0], ["Pd", "4l", 0, 0.5, 0.2605], ["Pd", "8n", 0, 0.1711, 0.2674], ["Al", "4j", 0, 0.3357, 0.5]], "relaxed_in": "r²SCAN", "before_relaxation": {"source": "a calculated one from the Alexandria database", "space_group": "Cmmm", "cell": {"a": 4.454, "b": 13.384, "c": 6.267}, "sites": [["Mg", "2a", 0, 0, 0], ["Mg", "2d", 0, 0, 0.5], ["Mg", "4i", 0, 0.3341, 0], ["Pd", "4l", 0, 0.5, 0.2587], ["Pd", "8n", 0, 0.172, 0.2659], ["Al", "4j", 0, 0.3369, 0.5]]}}, "values": {"formation_energy_eV_per_atom": -0.8, "energy_above_hull_meV_per_atom": 0, "cohesive_energy_eV_per_atom": 4.02, "band_gap_eV": 0.0, "states_at_fermi_level_per_eV_per_atom": 0.38, "unenhanced_sommerfeld_coefficient_mJ_per_K2_per_mol_of_atoms": 0.88, "density_g_per_cm3": 7.19, "volume_Å3_per_atom": 15.19, "magnetic_order": "none", "dimensions_of_bonding": 3, "is_polar": false, "nearest_neighbours_Å": {"Pd–Al": 2.62, "Mg–Pd": 2.66}, "neighbours": {"Mg1": "8 Pd (4 at 2.74 and 4 at 2.82 Å) and 6 Mg (4 at 3.07 and 2 at 3.21 Å)", "Mg2": "8 Pd (4 at 2.66 and 4 at 2.69 Å), 4 Al at 3.06 Å and 2 Mg at 3.21 Å", "Mg3": "8 Pd (2 at 2.73, 2 at 2.74 and 4 at 2.77 Å) and 4 Mg (2 at 3.07 and 2 at 3.09 Å)", "Pd1": "2 Al at 2.64 Å, 6 Mg (2 at 2.66 and 4 at 2.74 Å) and 5 Pd (1 at 3.07 and 4 at 3.12 Å)", "Pd2": "3 Al (1 at 2.62 and 2 at 2.64 Å), 5 Mg at 2.69 to 2.82 Å and 5 Pd (1 at 2.98, 2 at 3.00 and 2 at 3.12 Å)", "Al": "8 Pd (2 at 2.62 and 6 at 2.64 Å) and 2 Mg at 3.06 Å"}, "shortest_distances_of_other_pairs_Å": {"Al–Al": 3.12}, "lowest_mixture_of_other_formulas": [{"formula": "MgPd2Al", "space_group": "P4/mmm", "share_of_atoms": 0.5, "formation_energy_eV_per_atom": -0.838, "structure_is_from": "Alexandria"}, {"formula": "Mg5Pd6Al", "space_group": "Immm", "share_of_atoms": 0.5, "formation_energy_eV_per_atom": -0.761, "structure_is_from": "Alexandria"}], "energy_above_that_mixture_meV_per_atom": -1}, "notes_on_the_results": {"notes": ["The relaxed crystal is itself among the listed phases, one from Alexandria.", "No lower state came from starting with parallel spins."]}, "run_times": {"relaxation_and_ground_state": ["The learned potential PET-MAD, first guess at the structure, which DFT may not use (12 atoms): 9 s on 4 vCPUs (AMD EPYC).", "r²SCAN single point, 5 runs (12 atoms): from 16 s (200 k-points, light settings) to 28 s (480 k-points) on 4 vCPUs (AMD EPYC), summing to 1.8 min.", "r²SCAN relaxation, 2 runs (12 atoms): 15 s (192 k-points, 8 steps) and 19 s (480 k-points, 7 steps) on 16 vCPUs (AMD EPYC).", "r²SCAN single point with band energies (12 atoms, 240 k-points, bands at 214 k-points): 9 s on 16 vCPUs (AMD EPYC).", "Together these used 19 vCPU-minutes."]}}